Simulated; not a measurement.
{"formula": "Cr2NiPt9", "space_group": "P4/mmm", "property": "magnetic moments under pressure", "method": {"name": "r²SCAN, from cells of slightly less and more volume with the shape and atoms relaxed, at 0 K", "program": "dft", "known_error": "In our tests of r²SCAN on three strongly magnetic metals, the net moment's fall with pressure was within 12% of the measured one in two of them, but three times too small in YFe₂, and in 29 crystals whose d ln m/d ln V was 1 or more, another meta-GGA found no magnetic order in half, and typically differed by a factor of two in the rest."}, "notes": ["The values leave out spin–orbit coupling.", "The remaining notes are on the crystal's structure and ground state.", "r²SCAN puts the magnetic metals Cr, Fe and Co too low in energy beside many of their compounds, so one that has been made can seem unstable, most of all where that element is among its competing phases.", "r²SCAN can give a metal moments that are too large, or that the real one lacks, and can choose the wrong order."], "caution": "Some of these results are doubtful; see the notes after them.", "values": {"log_moment_slope_with_log_volume": 0.85, "hydrostatic_bulk_modulus_GPa": 238}, "structure": {"cell": {"a": 3.889, "c": 11.636}, "sites": [["Cr", "2g", 0, 0, 0.3304], ["Ni", "1a", 0, 0, 0], ["Pt", "1c", 0.5, 0.5, 0], ["Pt", "2e", 0, 0.5, 0.5], ["Pt", "2h", 0.5, 0.5, 0.3319], ["Pt", "4i", 0, 0.5, 0.1642]], "relaxed_in": "r²SCAN", "starting_structure": "a calculated one from the Alexandria database"}, "ground_state": {"method": "r²SCAN", "program": "dft", "energy_above_hull_meV_per_atom": 6, "magnetic_order": "antiferromagnetic"}, "notes_on_the_results": {"notes": ["With 2% less and more volume (steps of 0.02 in ln V), and the shape and atoms relaxed, in the same magnetic order, the pressure changes by +5.02 and −4.51 GPa, which is a bulk modulus of 238 GPa. Each 1% of volume changes a by 0.33% and c by 0.33%.", "The integral of the spin density's size, which is 0.73 μB per atom, changes by −1.74% when squeezed and by +1.67% when stretched, so d ln m/d ln V is 0.85.", "Its elastic constants didn't settle whether the structure is mechanically stable, and these results are for it with its symmetry kept."]}, "run_times": {"this_property": ["r²SCAN relaxation in a fixed cell, 7 runs (24 atoms, 243 k-points, spin-polarised): from 36 s (1 step) to 2.4 min (3 steps) on 16 vCPUs, summing to 9.5 min."]}}